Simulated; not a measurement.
{"material": "amorphous SiO₂/largely crystalline HfO₂ with an oxide layer of 50% Al and 50% Y", "family": "dipole layers between amorphous silica and largely crystalline hafnia", "design": {"dopant": "Y", "codopant": "Al", "share": 50}, "added_cations_1e14_per_cm2": {"Al": 3.63, "Y": 3.63}, "method": "Learned potentials made this structure. NEP89 quenched the two films, and PET-MAD relaxed them, and then, with every mass set to 25 u, melted the middle of the stack at 5000 K, held it at 3200 K for 4.5 ps, cooled it to 1400 K in 9 ps and then to 100 K, and relaxed it. r²SCAN at 500 eV (PAW, Γ point, dipole correction) then relaxed it for up to 12 steps, towards 0.12 eV/Å. Atoms tagged 0 stayed where the potentials put them, and those tagged 2 moved as one body. The undoped stacks' and crystalline oxides' values were calculated beforehand in the DFT code, with the same PAW files. A threshold shift is the vacuum step of a blank, which is the same stack with a layer of HfO₂, less this stack's.", "check_against_measurements": "This method missed its check: for six elements, differences between mean shifts were 0.32 V off, where 0.25 was allowed and predicting no change gives 0.44. That supports a large change's direction, and not its size. The other quantities are unchecked. Measured with Al alone, in other stacks: +40 mV for each 10¹⁴/cm² (Suarez-Segovia et al., IEEE Electron Device Letters), and +0.12 V for 0.56 nm of its oxide (Zheng et al., IEEE Transactions on Electron Devices, 2022). Measured with Y alone, in other stacks: −0.14 V for 0.1 nm of its oxide, and −0.22 V for 0.7 nm (Zheng et al., IEEE Transactions on Electron Devices, 2022).", "limits": "There is no silicon channel, gate metal or fixed charge, and the layer was put at the interface by hand. The potentials have no explicit long-range electrostatics. PET-MAD's energies favour large dipoles more than r²SCAN's do, so it probably exaggerates differences between layers. The slab's free faces can set its gap. The melt's height is fixed by an assumed volume for each oxide, which the added thickness mostly repeats.", "note": "This is one small glass. Its step scatters from glass to glass by 0.6 to 1.2 V, depending on the layer, so only the mean of many is a prediction. A state's shares are as the DFT code divides it among the atoms, and another division would give other shares.", "zero_of_the_shifts": "The blank only adds HfO₂ to HfO₂, which should shift nothing, yet its vacuum step lies 0.26 ± 0.05 V from that of the stack with no layer, for an unknown cause. So the zero of these shifts is unsure by about that much, and those from the blank were mostly more negative than the measured ones. This layer's mean shift is negative from the blank and positive from the stack with no layer, so the calculation doesn't show which way it moves a threshold.", "threshold_shift_of_all_cells_V": {"mean": -0.181, "standard_error": 0.07, "cells": 128, "mean_from_the_stack_with_no_layer": 0.084}, "r2SCAN": {"vacuum_step_hafnia_less_silica_eV": -1.04, "slab_gap_eV": 3.848, "highest_filled_state_shares": {"O": 0.95, "Si": 0.0, "Hf": 0.04, "Al": 0.0, "Y": 0.0}, "lowest_empty_state_shares": {"O": 0.47, "Si": 0.0, "Hf": 0.53, "Al": 0.0, "Y": 0.0}, "threshold_shift_V": -0.782, "largest_force_left_eV_per_angstrom": 0.105, "dopants": {"Al": {"effective_coordination_number": 4.14, "oxygen_bond_angstrom": 1.8, "share_of_its_oxygens_on_Si": 0.43, "share_of_its_oxygens_on_Hf": 0.5}, "Y": {"effective_coordination_number": 5.12, "oxygen_bond_angstrom": 2.248, "share_of_its_oxygens_on_Si": 0.71, "share_of_its_oxygens_on_Hf": 0.29}}, "Si_O_Si_bridges": 39, "oxygens_on_one_Si": 18, "O_O_bonds": 0}, "structure_from_the_learned_potentials": {"cell_angstrom": [10.5, 10.5, 29.0], "elements": "O O Si O O O O O O Si Si Si Si O O Si O Si O O O Si Si O O Si O O Si O O O O Si O Si Si O O Si O O O O O O O O Si O O O Si O O O O Si Si Si Si O Si Si O O O O O Si O O Hf O O Hf O Hf Hf O O O Hf Hf O O Hf O Hf O Hf O O O Hf O Hf O O O O O Hf O O O O O O O O O O O O O O O O Hf O O Hf Hf O O O Hf O O Hf Hf O O O Hf O O Hf Hf O Hf Hf Hf O O O Al Y Al Y O Al O O O O O Y Al Y O O O", "tags": "11001001010010001110111011101010100111100110100101100101011000010011101021212121212121112222221211111221222211121111211111121122221122221221212211111111111111111111", "positions_angstrom": [[0.781, 1.939, 17.15], [4.452, 8.799, 9.942], [0.344, 5.976, 6.282], [9.718, 9.804, 5.47], [4.038, 2.28, 10.132], [4.152, 6.838, 7.968], [7.251, 0.693, 5.354], [10.254, 4.761, 9.748], [0.529, 8.757, 7.589], [6.383, 9.858, 15.86], [0.458, 9.596, 8.961], [3.5, 6.407, 6.542], [7.035, 3.71, 12.036], [6.832, 5.11, 6.832], [0.654, 3.058, 8.013], [5.507, 4.121, 6.7], [7.086, 10.382, 9.799], [9.888, 7.285, 12.701], [7.926, 5.604, 9.252], [6.113, 8.684, 7.974], [1.153, 2.65, 10.451], [5.089, 3.435, 9.799], [8.991, 5.413, 10.484], [4.323, 5.068, 6.085], [0.548, 8.501, 12.435], [1.524, 9.309, 11.458], [2.914, 6.428, 11.777], [5.189, 3.599, 8.208], [0.332, 1.316, 10.124], [5.562, 2.706, 5.828], [8.446, 4.409, 11.643], [8.28, 10.356, 7.558], [8.545, 7.598, 13.474], [6.818, 10.139, 8.241], [4.544, 0.043, 5.438], [1.025, 3.892, 9.388], [3.273, 5.031, 11.061], [5.19, 0.197, 11.938], [9.473, 6.769, 11.191], [5.759, 1.071, 5.992], [3.595, 9.379, 7.589], [6.208, 4.755, 12.945], [6.453, 3.094, 10.653], [9.48, 6.137, 7.211], [2.313, 4.767, 9.726], [8.721, 3.647, 7.562], [3.735, 7.748, 5.58], [1.571, 8.878, 9.903], [0.486, 8.895, 5.955], [9.255, 1.434, 10.4], [5.476, 8.105, 12.228], [1.92, 6.02, 6.759], [4.563, 8.34, 8.393], [6.737, 0.537, 14.667], [1.916, 9.595, 5.51], [4.734, 4.934, 10.382], [0.292, 7.362, 5.385], [4.614, 9.201, 11.506], [8.488, 10.476, 10.596], [8.717, 0.44, 6.086], [3.476, 9.358, 5.96], [0.119, 4.393, 5.803], [10.071, 3.192, 6.797], [2.961, 1.567, 15.249], [9.642, 1.796, 6.085], [0.574, 0.648, 8.585], [3.032, 9.442, 12.045], [9.603, 9.464, 9.923], [5.542, 8.648, 15.166], [8.234, 5.179, 7.699], [0.346, 6.253, 13.5], [5.866, 0.78, 7.588], [6.562, 5.865, 22.119], [6.83, 0.226, 19.996], [4.814, 6.978, 21.828], [2.3, 6.572, 13.681], [6.561, 4.492, 23.591], [5.012, 0.205, 18.959], [1.315, 3.201, 23.219], [1.003, 9.946, 18.21], [3.064, 4.492, 23.59], [5.434, 2.139, 19.041], [8.314, 8.451, 23.215], [1.883, 9.041, 16.611], [1.316, 9.706, 21.632], [7.774, 3.583, 18.548], [7.314, 8.504, 20.052], [0.819, 5.203, 17.668], [3.062, 5.865, 22.116], [3.063, 9.742, 23.591], [10.064, 0.618, 22.115], [10.063, 4.494, 23.592], [3.064, 2.051, 23.646], [6.564, 7.301, 23.644], [6.778, 4.645, 17.254], [1.315, 4.456, 21.635], [8.542, 1.988, 19.4], [5.534, 8.682, 19.101], [9.194, 2.247, 15.189], [2.917, 0.172, 16.05], [3.148, 0.577, 19.8], [8.312, 4.456, 21.636], [8.314, 3.201, 23.218], [3.457, 7.892, 17.469], [10.064, 2.053, 23.643], [3.063, 7.301, 23.641], [4.814, 1.73, 21.828], [10.064, 7.304, 23.643], [5.576, 0.085, 17.052], [10.162, 5.903, 19.948], [2.378, 4.913, 14.651], [8.312, 9.706, 21.631], [5.17, 4.748, 18.575], [8.751, 8.229, 18.786], [0.171, 7.827, 16.966], [4.557, 6.246, 14.543], [8.313, 6.98, 21.827], [3.121, 5.67, 19.912], [2.695, 7.974, 15.038], [4.714, 6.794, 18.826], [7.795, 9.234, 16.295], [2.509, 3.054, 19.192], [1.228, 1.254, 19.049], [6.563, 0.615, 22.118], [0.1, 10.054, 15.715], [3.297, 2.92, 16.109], [10.063, 9.744, 23.584], [1.315, 8.451, 23.215], [4.813, 9.703, 21.634], [1.315, 1.733, 21.828], [9.425, 9.604, 17.321], [1.155, 4.551, 19.55], [4.814, 4.454, 21.633], [6.564, 2.051, 23.644], [6.564, 9.742, 23.59], [4.814, 8.449, 23.217], [3.966, 1.731, 13.964], [8.313, 1.732, 21.827], [3.063, 0.615, 22.119], [9.733, 6.472, 18.02], [1.313, 6.981, 21.826], [4.338, 3.505, 19.781], [10.062, 5.866, 22.119], [4.814, 3.2, 23.217], [10.379, 3.005, 19.48], [8.074, 10.317, 12.124], [1.437, 1.865, 14.606], [6.675, 0.57, 12.827], [1.249, 3.828, 16.044], [0.073, 1.28, 15.608], [6.486, 6.99, 13.624], [3.24, 3.877, 12.242], [7.512, 2.24, 14.866], [6.525, 6.611, 20.017], [6.482, 3.467, 15.635], [7.152, 2.352, 13.032], [5.562, 6.504, 17.002], [10.048, 0.651, 20.076], [3.134, 1.687, 11.905], [4.385, 7.45, 15.878], [4.424, 4.033, 14.335], [8.362, 5.74, 16.87], [8.706, 0.879, 17.823], [1.091, 0.424, 11.332]]}, "structure_after_r2SCAN": {"cell_angstrom": [10.5, 10.5, 29.0], "elements": "O O Si O O O O O O Si Si Si Si O O Si O Si O O O Si Si O O Si O O Si O O O O Si O Si Si O O Si O O O O O O O O Si O O O Si O O O O Si Si Si Si O Si Si O O O O O Si O O Hf O O Hf O Hf Hf O O O Hf Hf O O Hf O Hf O Hf O O O Hf O Hf O O O O O Hf O O O O O O O O O O O O O O O O Hf O O Hf Hf O O O Hf O O Hf Hf O O O Hf O O Hf Hf O Hf Hf Hf O O O Al Y Al Y O Al O O O O O Y Al Y O O O", "tags": "11001001010010001110111011101010100111100110100101100101011000010011101021212121212121112222221211111221222211121111211111121122221122221221212211111111111111111111", "positions_angstrom": [[0.637, 1.851, 17.007], [4.428, 8.779, 9.937], [0.344, 5.976, 6.282], [9.718, 9.804, 5.47], [4.046, 2.282, 10.123], [4.152, 6.838, 7.968], [7.251, 0.693, 5.354], [10.265, 4.774, 9.766], [0.529, 8.757, 7.589], [6.247, 9.826, 15.752], [0.458, 9.596, 8.961], [3.5, 6.407, 6.542], [7.028, 3.705, 12.013], [6.832, 5.11, 6.832], [0.654, 3.058, 8.013], [5.507, 4.121, 6.7], [7.077, 10.389, 9.795], [9.84, 7.269, 12.668], [7.918, 5.59, 9.246], [6.113, 8.684, 7.974], [1.134, 2.645, 10.456], [5.098, 3.434, 9.792], [8.978, 5.41, 10.479], [4.323, 5.068, 6.085], [0.496, 8.495, 12.416], [1.505, 9.278, 11.458], [2.854, 6.429, 11.668], [5.189, 3.599, 8.208], [0.318, 1.308, 10.125], [5.562, 2.706, 5.828], [8.445, 4.406, 11.643], [8.28, 10.356, 7.558], [8.511, 7.572, 13.468], [6.818, 10.139, 8.241], [4.544, 0.043, 5.438], [1.014, 3.883, 9.385], [3.259, 5.026, 10.998], [5.149, 0.185, 11.886], [9.407, 6.8, 11.148], [5.759, 1.071, 5.992], [3.595, 9.379, 7.589], [6.18, 4.735, 12.919], [6.477, 3.106, 10.61], [9.48, 6.137, 7.211], [2.332, 4.73, 9.651], [8.721, 3.647, 7.562], [3.735, 7.748, 5.58], [1.555, 8.858, 9.901], [0.486, 8.895, 5.955], [9.243, 1.43, 10.403], [5.502, 8.107, 12.203], [1.92, 6.02, 6.759], [4.563, 8.34, 8.393], [6.647, 0.51, 14.595], [1.916, 9.595, 5.51], [4.737, 4.932, 10.367], [0.292, 7.362, 5.385], [4.595, 9.177, 11.497], [8.48, 10.471, 10.591], [8.717, 0.44, 6.086], [3.476, 9.358, 5.96], [0.119, 4.393, 5.803], [10.071, 3.192, 6.797], [2.884, 1.497, 15.161], [9.642, 1.796, 6.085], [0.574, 0.648, 8.585], [3.013, 9.397, 12.045], [9.59, 9.469, 9.904], [5.39, 8.623, 15.076], [8.234, 5.179, 7.699], [0.295, 6.178, 13.385], [5.866, 0.78, 7.588], [6.318, 5.758, 21.948], [6.616, 0.112, 19.824], [4.57, 6.871, 21.657], [2.252, 6.488, 13.585], [6.317, 4.385, 23.42], [4.796, 0.108, 18.805], [1.071, 3.094, 23.048], [0.829, 9.881, 18.076], [2.82, 4.385, 23.419], [5.265, 2.042, 18.947], [8.07, 8.344, 23.044], [1.698, 8.974, 16.474], [1.072, 9.599, 21.462], [7.588, 3.536, 18.438], [7.093, 8.398, 19.893], [0.554, 5.109, 17.506], [2.818, 5.758, 21.946], [2.819, 9.635, 23.42], [9.82, 0.511, 21.944], [9.819, 4.387, 23.421], [2.82, 1.944, 23.475], [6.32, 7.194, 23.473], [6.588, 4.586, 17.168], [1.071, 4.349, 21.464], [8.296, 1.884, 19.237], [5.314, 8.592, 18.954], [9.131, 2.224, 15.035], [2.799, 0.096, 15.946], [2.934, 0.527, 19.656], [8.068, 4.349, 21.466], [8.07, 3.094, 23.048], [3.256, 7.827, 17.339], [9.82, 1.946, 23.472], [2.819, 7.194, 23.471], [4.57, 1.623, 21.658], [9.82, 7.197, 23.472], [5.432, 0.055, 16.933], [9.922, 5.822, 19.786], [2.308, 4.852, 14.604], [8.068, 9.599, 21.46], [4.937, 4.651, 18.436], [8.554, 8.188, 18.649], [-0.006, 7.772, 16.836], [4.42, 6.237, 14.383], [8.069, 6.874, 21.657], [2.873, 5.586, 19.756], [2.547, 7.929, 14.909], [4.468, 6.702, 18.679], [7.641, 9.17, 16.189], [2.274, 2.988, 18.993], [1.011, 1.182, 18.915], [6.319, 0.508, 21.948], [-0.053, 9.994, 15.579], [3.194, 2.841, 16.038], [9.819, 9.637, 23.414], [1.071, 8.344, 23.044], [4.569, 9.596, 21.463], [1.071, 1.626, 21.657], [9.271, 9.57, 17.207], [0.902, 4.46, 19.382], [4.57, 4.347, 21.462], [6.32, 1.944, 23.474], [6.32, 9.635, 23.419], [4.57, 8.342, 23.047], [3.915, 1.692, 13.9], [8.069, 1.625, 21.657], [2.819, 0.508, 21.948], [9.519, 6.43, 17.866], [1.069, 6.874, 21.656], [4.104, 3.39, 19.614], [9.819, 5.759, 21.948], [4.57, 3.093, 23.046], [10.148, 2.9, 19.333], [8.059, 10.305, 12.116], [1.377, 1.791, 14.478], [6.632, 0.551, 12.767], [1.132, 3.749, 15.928], [-0.022, 1.215, 15.444], [6.453, 6.953, 13.619], [3.204, 3.891, 12.198], [7.435, 2.208, 14.802], [6.301, 6.504, 19.836], [6.37, 3.409, 15.556], [7.094, 2.33, 12.978], [5.329, 6.419, 16.862], [9.79, 0.537, 19.895], [3.094, 1.676, 11.86], [4.216, 7.421, 15.748], [4.35, 3.988, 14.281], [8.112, 5.744, 16.74], [8.505, 0.861, 17.615], [1.087, 0.4, 11.314]]}, "run_times": ["melt and quench of 2 cells with the learned potential PET-MAD, 64 runs (164 atoms): 1,967 to 5,320 s each on 4 vCPUs (AMD EPYC, Intel Xeon).", "r²SCAN relaxation, 128 runs (164 atoms): 101 to 835 s each on 16 vCPUs (AMD EPYC, Intel Xeon).", "HSE06 single point, 4 runs (164 atoms): 487 to 615 s each on 16 vCPUs (AMD EPYC)."]}